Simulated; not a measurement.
{"formula": "Mn3NiIr12", "space_group": "P4/mmm", "property": "magnetic moments under pressure", "method": {"name": "r²SCAN, from cells of slightly less and more volume with the shape and atoms relaxed, at 0 K", "program": "dft", "known_error": "In our tests of r²SCAN on three strongly magnetic metals, the net moment's fall with pressure was within 12% of the measured one in two of them, but three times too small in YFe₂, and in 29 crystals whose d ln m/d ln V was 1 or more, another meta-GGA found no magnetic order in half, and typically differed by a factor of two in the rest."}, "notes": ["The values leave out spin–orbit coupling.", "The remaining notes are on the crystal's structure and ground state.", "r²SCAN can give a metal moments that are too large, or that the real one lacks, and can choose the wrong order."], "structure": {"cell": {"a": 3.808, "c": 15.252}, "sites": [["Mn", "1a", 0, 0, 0], ["Mn", "2g", 0, 0, 0.2529], ["Ni", "1b", 0, 0, 0.5], ["Ir", "1c", 0.5, 0.5, 0], ["Ir", "1d", 0.5, 0.5, 0.5], ["Ir", "2h", 0.5, 0.5, 0.2506], ["Ir", "4i", 0, 0.5, 0.1259], ["Ir", "4i", 0, 0.5, 0.3765]], "relaxed_in": "r²SCAN", "starting_structure": "a calculated one from the Alexandria database"}, "values": {"log_moment_slope_with_log_volume": 1.43, "hydrostatic_bulk_modulus_GPa": 291}, "ground_state": {"method": "r²SCAN", "program": "dft", "energy_above_hull_meV_per_atom": 43, "magnetic_order": "ferrimagnetic"}, "notes_on_the_results": {"notes": ["With 2% less and more volume (steps of 0.02 in ln V), and the shape and atoms relaxed, in the same magnetic order, the pressure changes by +6.11 and −5.54 GPa, which is a bulk modulus of 291 GPa. Each 1% of volume changes a by 0.33% and c by 0.34%.", "The integral of the spin density's size, which is 0.93 μB per atom, changes by −2.95% when squeezed and by +2.79% when stretched, so d ln m/d ln V is 1.43. The net moment changes by +0.020 and −0.024 μB per formula unit."]}, "run_times": {"this_property": ["r²SCAN relaxation in a fixed cell, 5 runs (16 atoms, 392 k-points, spin-polarised): from 39 s (1 step) to 61 s (2 steps) on 16 vCPUs (Intel Xeon), summing to 4.0 min."]}}